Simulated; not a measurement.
{"formula": "MgNiBi", "space_group": "P4/nmm", "property": "orbital make-up of the electronic states", "method": {"name": "r²SCAN, with Löwdin's projections of the states", "program": "our DFT code", "known_error": "In our tests on 61 crystals, our DFT code and VASP agreed within 0.05 eV on a centre and 1 point on a share nine times in ten, but another choice of orbitals often changes a share by 10 to 60% of itself, and typically moves a centre by 0.1 eV, or by 0.3 for an early metal's d and 0.7 for a metal's p."}, "notes": ["Our DFT code projects the states on free atoms' orbitals, made orthogonal by Löwdin's method, and our own script averages over energy, so counts and shares are approximate.", "A shell's centre is the mean energy of the middle 80% of its filled states, over all its element's atoms, and its marks are the means around their 10% and 90% points. Its count includes its share of the bonds, so a formally empty shell has one too.", "Energies are from the Fermi level, and states are counted down to −12 eV, or −17 for Bi 6s and Bi 6p. A shell may have gaps between its marks, so its centre is a mean and needn't be a level. Weight in a distant band can pull a mark far out, and the centre too.", "Densities of states are of both spins, and are converged to about 5%, except beside narrow peaks and in dips. Those at the Fermi level are averaged over about 0.1 eV, so beside a steep edge they take in its tail.", "The rest of the states lies in shells that aren't named, such as most elements' outer s, or in no orbital, as between the atoms. Most metals' empty p shells aren't projected on, so their neighbours' counts and shares take in part of that weight.", "These states are calculated without spin–orbit coupling, which would split Bi 6p."], "structure": {"origin_choice": 2, "cell": {"a": 4.34, "c": 6.262}, "sites": [["Mg", "2c", 0.25, 0.25, 0.2495], ["Ni", "2a", 0.75, 0.25, 0], ["Bi", "2c", 0.25, 0.25, 0.7353]], "relaxed_in": "r²SCAN", "starting_structure": "a calculated one from the Alexandria database"}, "values": {"filled_shells": {"Ni 3d": {"electrons_per_atom": 9.1, "centre_eV": -1.65, "lower_mark_eV": -2.9, "upper_mark_eV": -0.6}, "Bi 6s": {"electrons_per_atom": 1.8, "centre_eV": -11.51, "lower_mark_eV": -12.2, "upper_mark_eV": -7.6}, "Bi 6p": {"electrons_per_atom": 4.2, "centre_eV": -3.36, "lower_mark_eV": -5.6, "upper_mark_eV": -0.8}}, "states_at_the_fermi_level_per_eV_per_atom": 0.46, "mean_states_per_eV_per_atom_in_ranges_from_the_fermi_level": {"−1.5 to 0 eV": 1.09, "−0.3 to 0 eV": 0.55, "0 to 0.3 eV": 0.39, "0 to 1.5 eV": 0.24}, "shares_at_the_fermi_level_percent": {"Ni 3d": 50, "Bi 6p": 37, "Bi 6s": 1, "the rest": 11}, "states_at_the_fermi_level_per_eV_per_atom_of_its_element": {"Ni 3d": 0.69, "Bi 6s": 0.019, "Bi 6p": 0.52}}, "ground_state": {"method": "r²SCAN", "program": "our DFT code", "energy_above_hull_meV_per_atom": 49, "magnetic_order": "none"}, "notes_on_the_results": {"notes": ["Within 1.5 eV of the Fermi level the density of states, per eV and atom and averaged over about 0.1 eV, is highest (2.96) at −1.45 eV. It stays above half of that from −1.83 to −1.27 eV, which reaches beyond those 1.5 eV. Within 1.5 eV of the Fermi level it is lowest (0.090) at +1.20 eV.", "The remaining notes are on the crystal's structure and ground state.", "The crystal lies 49 meV per atom above another structure of this formula, one from the Materials Project in space group F-43m."]}, "run_times": {"this_property": ["Our DFT code, r²SCAN single point with density of states (6 atoms, 384 k-points, 2,475-point k-mesh for the density of states): 65 s on 4 vCPUs (Intel Xeon)."]}}